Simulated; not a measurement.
{"formula": "Nd3Au3Sb4", "space_group": "I-43d", "property": "Bader charges", "method": {"name": "r²SCAN+rVV10, with Bader's analysis of the density", "program": "our DFT code", "known_error": "In our tests on ten compounds of lanthanides with 4f in the core, our DFT code's charge on the lanthanide was 0.03 to 0.08 e higher than VASP's, and no other element's differed by more."}, "notes": ["A Bader charge is not an oxidation state: in a salt it's usually smaller, and in an alloy it also counts how the atoms share the space.", "Our own script averages the atoms' charges, and gives any maximum of the density on a bond between two like atoms of a non-metal or metalloid to those atoms.", "The values leave out spin–orbit coupling.", "The remaining notes are on the crystal's structure and ground state.", "Nd is calculated as trivalent, with its 4f electrons held in the core, so their moment and levels are left out. Its PAW file is pslibrary's, regenerated with an added f projector that was set by agreement with VASP.", "Without spin–orbit coupling, a narrow gap in r²SCAN+rVV10 of a compound of Sb, Te, Hg or Tl can be too wide as well as too narrow.", "With spin–orbit coupling a gap in r²SCAN+rVV10 is usually too narrow, so it needn't be nearer the real one than the gap without.", "The ground state's values with spin–orbit coupling are our DFT code's without it, plus the changes that VASP finds in r²SCAN, since our DFT code can't add it with our PAW files that hold 4f electrons in the core."], "caution": "The crystal's structure or ground state is in some doubt; see the notes after the results.", "structure": {"cell": {"a": 10.028}, "sites": [["Nd", "12a", 0.375, 0, 0.25], ["Au", "12b", 0.875, 0, 0.25], ["Sb", "16c", 0.0857, 0.0857, 0.0857]], "relaxed_in": "r²SCAN+rVV10", "starting_structure": "a calculated one from the Open Quantum Materials Database"}, "values": {"mean_charges_e": {"Nd": 1.65, "Au": -1.07, "Sb": -0.44}, "mean_basin_volumes_Å3": {"Nd": 20.1, "Au": 24.6, "Sb": 29.5}}, "ground_state": {"method": "r²SCAN+rVV10", "program": "our DFT code", "energy_above_hull_meV_per_atom": 0, "magnetic_order_without_4f_moments": "none"}, "notes_on_the_results": {"notes": ["The remaining notes are on the crystal's structure and ground state.", "The ground state's band edges weren't searched for again with spin–orbit coupling, so its gap with that may be too wide."]}, "run_times": {"this_property": ["Our DFT code, r²SCAN+rVV10 single point with Bader charges (20 atoms, 5×5×5 k-mesh): 76 s on 4 vCPUs (AMD EPYC)."]}}